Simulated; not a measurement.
{"title": "The residual resistivity of ScAl (CsCl type) with a long-range order of 0.00", "composition, at.%": {"Sc": 50.0, "Al": 50.0}, "the perfect crystal": "ScAl (CsCl type), Pm-3m (221)", "series": ["The residual resistivity of ScAl (CsCl type) as it loses its order", "The residual resistivity of aluminides with a long-range order of about 0"], "method": "The Kubo–Greenwood formula, summed by our own script on the levels and velocities of plane-wave PAW DFT in VASP 6.6.1, in PBEsol, r²SCAN and LDA, all on structures that PBEsol relaxed at 400 eV on 2×2×2 k-points. Each method has one self-consistent run on each cell, on 8 other inequivalent k-points, at 400 eV, with a Gaussian smearing of 0.1 eV and the PBE PAW datasets Al and Sc_sv. The moments are collinear and began parallel, but were free to turn over, and no other magnetic order was tried. Each spin's resistivity is fitted alone, and the two are combined in parallel, as if no spin flipped. PBEsol comes first, since r²SCAN tends to overestimate metals' moments. Since weak moments are easily lost, each run's charge first settled without spin, and moments of 1.2 μB on each Sc then had 20 steps of plain mixing, before Pulay's. The atoms' relaxation had no spin. The perfect crystal was run without spin. A periodic cell conducts perfectly by itself, so each one's conductivity, as a mean over directions, was summed with an added scattering rate η of 0.1 to 0.5 eV (a Lorentzian's half width), and fitted to 1/(ρ + aη) + cη. The result is the cells' mean ρ, and the extrapolation is our own. The atoms are at rest, so it leaves out phonons, as well as grain boundaries, surfaces, spin–orbit coupling and localisation beyond the cell.", "structures found by": "Three supercells of different shapes each had 106 Sc and 106 Al sites. In each, 53 random atoms of each element swapped places. The long-range order is 1 less the shares of each element's sites that hold the other, so that 0 is random. Each cell was shaken and relaxed on the learned potential PET-MAD, and PBEsol then relaxed its atoms and its cell. The disorder is frozen in, and wasn't annealed. We didn't calculate whether the crystal would hold so much, or would hold it in this form, so a real film may instead have other defects, clusters or a second phase.", "our tests": "We compared about 680 of our results with about 3 defects for each 100 sites, in PBEsol, with the dilute limit by another method and program, which they needn't match exactly. In hosts with ample carriers, about 530 defects with no spin gave a median of 0.99 times that limit, with four fifths between 0.78 and 1.22 times, and all between 0.3 and 2.5. Another 70 weak scatterers, whose limit is under 5 µΩ·cm, gave 0.8 to 2.3 times, and 34 that were run with spin 0.2 to 1.9. In semimetals and other hosts with few carriers, 46 gave 0.1 to 3.3 times. That leaves out the cases that we call unresolved and ten whose guests lay in another place, and no larger amount was compared. The functionals share these errors, so their spread is no bound on them.", "lab check": "This method narrowly passed its lab check on crystals. r²SCAN (or PBEsol, for three with moments) was off by a factor of 1.32 on average, where our limit for passing is 1.35, against the measured residual resistivities of 21 crystals with 2 to 26% of vacancies or solutes. It gave 0.6 to 1.3 times the measured value, but 3.5 times for one nitride whose perfect crystal is unstable. It put in the right order all ten pairs that differ only in amount, and whose measured values differ by over 20%. None had interstitials or exchanged atoms, and none was of NiAl, TiN, Ru, Mo, Rh or Ir.", "doubts": ["Its moments began parallel, and its electrons' spins never flip. Unaligned moments or spin–orbit coupling could raise the value. r²SCAN tends to overestimate metals' moments.", "Some of these results are doubtful; see the notes after them."], "results": {"PBEsol": {"the residual resistivity, in µΩ·cm": 169, "the same from each cell alone, µΩ·cm": [167, 170, 170], "the same from η of 0.2 to 0.6 eV, µΩ·cm": 169, "the same for each spin alone, along the starting moments and against them, as a mean over the cells with spin, µΩ·cm": [340, 340], "states at the Fermi level, per eV and atom": 0.9, "the perfect crystal's states there": 0.4, "energy over the perfect crystal, eV per atom": 0.205, "mean and largest size of an atom's moment, μB": [0.0, 0.02], "each cell's net moment and the sum of its atoms' moments' sizes, μB": [[0.0, 0.0], [0.0, 0.0], [0.0, 0.0]]}, "r²SCAN": {"the residual resistivity, in µΩ·cm": 181, "the same from each cell alone, µΩ·cm": [180, 182, 181], "the same from η of 0.2 to 0.6 eV, µΩ·cm": 179, "the same for each spin alone, along the starting moments and against them, as a mean over the cells with spin, µΩ·cm": [370, 360], "states at the Fermi level, per eV and atom": 0.74, "the perfect crystal's states there": 0.36, "energy over the perfect crystal, eV per atom": 0.203, "mean and largest size of an atom's moment, μB": [0.03, 0.31], "each cell's net moment and the sum of its atoms' moments' sizes, μB": [[7.2, 7.5], [5.3, 5.9], [4.9, 5.2]]}, "LDA": {"the residual resistivity, in µΩ·cm": 169, "the same from each cell alone, µΩ·cm": [167, 171, 170], "the same from η of 0.2 to 0.6 eV, µΩ·cm": 169, "the same for each spin alone, along the starting moments and against them, as a mean over the cells with spin, µΩ·cm": [340, 340], "states at the Fermi level, per eV and atom": 0.92, "the perfect crystal's states there": 0.4, "energy over the perfect crystal, eV per atom": 0.214, "mean and largest size of an atom's moment, μB": [0.0, 0.0], "each cell's net moment and the sum of its atoms' moments' sizes, μB": [[0.0, 0.0], [0.0, 0.0], [0.0, 0.0]]}}, "the methods' range, as % of their mean": 7, "each element's rough share of the states at the Fermi level within the atoms' spheres, in PBEsol, %": {"Sc": 94, "Al": 6}, "the relaxed cells, in PBEsol": {"density, g/cm³": 3.02, "the perfect crystal's density, g/cm³": 3.17, "swelling over the perfect crystal with as many sites, % by volume (unsure by 0.5 points or more)": 5.0, "the largest principal strain of any cell against the perfect crystal, at equal volumes, % (unsure by up to 2 points)": 4.5, "rms move of the atoms from their sites, Å": 0.76, "shortest and typical distance from an atom of the first element to the nearest of the second, Å": {"Al–Al": [2.51, 2.67], "Al–Sc": [2.62, 2.84], "Sc–Sc": [2.79, 3.03]}}, "the first cell": {"vectors, Å": [[0.225, -13.179, 6.863], [3.674, -6.558, -13.548], [17.688, 2.979, 3.363]], "atoms, Å": [["Al", 17.78, -3.22, 6.23], ["Al", 6.26, -15.23, -4.38], ["Al", 3.76, -16.0, -3.91], ["Al", 5.03, -11.19, -5.16], ["Al", 4.86, -11.03, -1.48], ["Al", 5.55, -8.87, -9.0], ["Al", 3.57, -10.01, -10.36], ["Al", 5.24, -8.01, -5.05], ["Al", 3.95, -9.53, -6.94], ["Al", 3.4, -9.74, -3.46], ["Al", 5.74, -8.42, 1.59], ["Al", 3.52, -9.67, 0.77], ["Al", 9.16, -14.85, -7.45], ["Al", 5.35, -5.15, -8.68], ["Al", 3.58, -6.86, -10.09], ["Al", 3.8, -6.97, -7.37], ["Al", 5.18, -5.07, -1.27], ["Al", 2.92, -6.15, -0.16], ["Al", 3.56, -16.19, 0.33], ["Al", 4.96, -2.51, 1.44], ["Al", 3.13, -3.44, -0.43], ["Al", 6.78, -15.95, -6.87], ["Al", 8.72, -14.43, -1.45], ["Al", 7.62, -16.91, -2.74], ["Al", 9.1, -11.6, -4.47], ["Al", 9.01, -11.54, -1.67], ["Al", 6.64, -12.96, -0.24], ["Al", 7.99, -10.07, -9.48], ["Al", 9.74, -9.06, -5.11], ["Al", 8.99, -8.41, -2.05], ["Al", 8.59, -8.62, 1.8], ["Al", 8.7, -8.12, 4.73], ["Al", 7.18, -10.14, 3.71], ["Al", 12.01, -15.55, -4.35], ["Al", 7.45, -10.05, 6.82], ["Al", 8.91, -5.44, -7.77], ["Al", 6.71, -7.05, -7.33], ["Al", 8.81, -5.61, -2.12], ["Al", 6.34, -6.44, -3.13], ["Al", 6.37, -7.25, 3.85], ["Al", 8.54, -14.47, 1.42], ["Al", 7.46, -3.43, -6.79], ["Al", 8.63, -1.66, -1.46], ["Al", 12.17, -11.4, -5.22], ["Al", 11.59, -13.82, -6.27], ["Al", 12.57, -11.49, -1.09], ["Al", 10.82, -13.15, 0.13], ["Al", 12.37, -11.47, 4.82], ["Al", 11.69, -9.58, -7.16], ["Al", 11.16, -10.14, -2.96], ["Al", 12.72, -8.51, 1.43], ["Al", 16.49, -14.92, -5.17], ["Al", 10.54, -6.6, -10.14], ["Al", 13.35, -3.75, -6.06], ["Al", 12.72, -5.69, -1.18], ["Al", 10.98, -7.06, -3.04], ["Al", 13.0, -14.4, 1.61], ["Al", 12.03, -2.63, -3.1], ["Al", 10.37, -4.53, -3.86], ["Al", 16.45, -12.12, -4.45], ["Al", 15.23, -13.07, -6.79], ["Al", 13.9, -13.56, -4.41], ["Al", 16.27, -11.9, 1.6], ["Al", 14.54, -12.77, -0.14], ["Al", 16.66, 0.56, -1.28], ["Al", 15.14, -7.77, -3.93], ["Al", 16.29, -8.58, -1.6], ["Al", 16.82, -8.11, 2.24], ["Al", 14.85, -10.04, 0.2], ["Al", 14.83, -9.92, 3.13], ["Al", 15.06, -10.74, 5.77], ["Al", 17.03, -5.87, -7.9], ["Al", 14.96, -7.18, 0.4], ["Al", 14.31, -7.07, 3.19], ["Al", 14.38, -6.55, 7.05], ["Al", 15.32, -3.77, -7.91], ["Al", 16.03, -2.03, -1.69], ["Al", 14.65, -3.07, -3.61], ["Al", 13.6, -3.01, -0.87], ["Al", 19.05, -8.17, -8.12], ["Al", 14.63, -3.14, 3.23], ["Al", 16.09, 1.24, 1.31], ["Al", 14.23, -0.27, -0.16], ["Al", 19.62, -5.3, -8.3], ["Al", 20.18, -15.25, -1.45], ["Al", 19.6, -11.54, -1.79], ["Al", 18.44, -13.58, -3.33], ["Al", 2.39, -15.05, -1.82], ["Al", 18.36, -13.49, -0.11], ["Al", 1.89, -14.83, 2.0], ["Al", 19.59, -8.58, -5.29], ["Al", 17.7, -10.3, -6.58], ["Al", 17.28, -9.65, -3.95], ["Al", 17.8, -10.21, 6.77], ["Al", 17.02, -7.73, -5.97], ["Al", 17.61, -6.76, -3.28], ["Al", 1.68, -8.04, -1.61], ["Al", 2.94, -7.27, 2.16], ["Al", 17.39, -6.94, 7.08], ["Al", 2.42, -5.31, -5.8], ["Al", 1.27, -4.95, -1.81], ["Al", 17.82, -3.91, -0.28], ["Al", 17.56, -3.25, 3.53], ["Al", 1.33, -1.99, -2.02], ["Al", 18.44, -1.31, -0.84], ["Al", 5.23, -8.18, -11.67], ["Sc", 4.84, -11.66, -8.25], ["Sc", 5.59, -18.14, -4.77], ["Sc", 17.54, 2.76, 3.26], ["Sc", 3.66, -16.62, -6.83], ["Sc", 5.46, -15.35, -1.58], ["Sc", 4.44, -13.85, -6.12], ["Sc", 3.7, -12.89, -3.26], ["Sc", 5.34, -11.48, 1.89], ["Sc", 3.6, -13.29, 0.0], ["Sc", 5.18, -11.43, 5.45], ["Sc", 3.72, -13.51, 3.73], ["Sc", 4.74, -8.13, -1.24], ["Sc", 4.02, -9.38, 3.7], ["Sc", 5.29, -5.04, -5.7], ["Sc", 3.29, -6.46, -3.3], ["Sc", 5.2, -5.44, 1.71], ["Sc", 9.86, -11.76, -7.44], ["Sc", 7.51, -12.83, -8.98], ["Sc", 5.68, -14.86, 1.73], ["Sc", 5.59, -2.23, -1.56], ["Sc", 3.51, -3.49, -3.48], ["Sc", 8.89, -17.75, -5.07], ["Sc", 3.33, -0.52, 0.01], ["Sc", 9.11, -14.77, -4.55], ["Sc", 7.21, -12.96, -6.09], ["Sc", 6.84, -12.77, -3.1], ["Sc", 8.63, -11.66, 1.51], ["Sc", 9.26, -11.88, 5.53], ["Sc", 7.21, -13.16, 3.74], ["Sc", 9.43, -8.13, -7.82], ["Sc", 7.21, -9.91, -6.58], ["Sc", 6.81, -9.7, -3.34], ["Sc", 7.18, -9.93, -0.37], ["Sc", 7.53, -6.98, -10.18], ["Sc", 8.38, -6.54, -5.02], ["Sc", 8.37, -5.85, 2.48], ["Sc", 7.26, -6.88, -0.23], ["Sc", 12.99, -11.92, -8.11], ["Sc", 7.57, -3.58, -3.71], ["Sc", 9.25, -1.54, 1.46], ["Sc", 7.58, -3.84, 0.2], ["Sc", 12.95, -8.03, -9.0], ["Sc", 7.08, -3.2, 3.43], ["Sc", 12.46, -5.09, -11.76], ["Sc", 6.59, -0.25, 0.39], ["Sc", 13.0, -14.87, -1.29], ["Sc", 10.41, -16.68, -2.45], ["Sc", 11.11, -13.13, -3.0], ["Sc", 12.76, -11.46, 1.79], ["Sc", 10.65, -13.51, 3.17], ["Sc", 12.64, -8.52, -4.81], ["Sc", 13.12, -8.43, -1.56], ["Sc", 10.55, -9.89, 0.07], ["Sc", 13.13, -8.63, 5.38], ["Sc", 10.43, -10.01, 3.36], ["Sc", 10.33, -9.18, 6.85], ["Sc", 12.65, -4.95, -8.65], ["Sc", 11.26, -6.22, -6.24], ["Sc", 13.01, -5.18, 1.49], ["Sc", 10.39, -6.8, 0.18], ["Sc", 12.83, -5.08, 4.7], ["Sc", 11.09, -7.08, 3.4], ["Sc", 10.52, -2.99, -6.23], ["Sc", 12.56, -1.96, 1.67], ["Sc", 10.65, -3.74, -0.71], ["Sc", 16.18, -8.6, -8.71], ["Sc", 10.5, -3.9, 2.87], ["Sc", 12.83, -11.25, 7.7], ["Sc", 11.37, -0.74, -0.74], ["Sc", 15.94, -14.21, -2.21], ["Sc", 14.61, -16.38, -3.67], ["Sc", 16.78, -11.46, -1.63], ["Sc", 14.64, -13.14, 3.71], ["Sc", 14.87, -10.05, -6.27], ["Sc", 14.24, -10.76, -3.23], ["Sc", 16.22, -8.21, 4.99], ["Sc", 15.65, -8.94, 8.13], ["Sc", 15.07, -6.14, -10.18], ["Sc", 16.03, -5.06, -5.2], ["Sc", 14.34, -6.68, -6.76], ["Sc", 15.58, -5.26, -1.62], ["Sc", 13.17, -5.52, -3.88], ["Sc", 16.29, -5.25, 1.99], ["Sc", 15.82, -4.99, 5.18], ["Sc", 19.76, -11.35, -4.79], ["Sc", 15.93, -14.84, 1.03], ["Sc", 16.14, -1.93, 1.15], ["Sc", 14.42, -0.08, 3.06], ["Sc", 17.9, -16.67, -3.0], ["Sc", 18.22, -13.55, 3.18], ["Sc", 19.69, -8.59, -2.29], ["Sc", 1.95, -10.98, -1.1], ["Sc", 18.19, -10.08, 0.48], ["Sc", 1.92, -11.53, 2.07], ["Sc", 17.79, -10.47, 3.64], ["Sc", 1.92, -11.53, 5.15], ["Sc", 19.39, -5.68, -5.28], ["Sc", 19.7, -5.23, -2.12], ["Sc", 18.02, -6.82, -0.13], ["Sc", 18.47, -5.9, 4.39], ["Sc", 1.49, -8.08, 4.53], ["Sc", 2.49, -4.75, -8.66], ["Sc", 18.03, -3.36, -6.77], ["Sc", 17.7, -3.48, -3.49], ["Sc", 2.36, -4.39, 2.21], ["Sc", 17.68, -0.39, 3.57]]}, "notes_on_the_results": {"doubts": ["In the relaxation up to 50% of a cell's atoms on sites moved by over 0.6 Å, so the lattice has partly rebuilt itself, and the name says only how it began.", "A cell changed its shape by 4%, which a film's surroundings might not allow."]}, "run_times": ["relaxations with the learned potential PET-MAD, and not DFT, 4 runs (212 atoms): 29 to 256 s each on 4 vCPUs (AMD EPYC).", "PBEsol relaxation, in VASP, 6 runs (212 atoms): 1,209 to 9,932 s each on 32 vCPUs (AMD EPYC, Intel Xeon).", "r²SCAN single point with optical matrix elements, in VASP, 6 runs (212 atoms): 3,222 to 23,791 s each on 32 vCPUs (AMD EPYC, Intel Xeon).", "PBEsol single point with optical matrix elements, in VASP, 6 runs (212 atoms): 2,162 to 10,876 s each on 32 vCPUs (AMD EPYC, Intel Xeon).", "LDA single point with optical matrix elements, in VASP, 6 runs (212 atoms): 2,125 to 16,431 s each on 32 vCPUs (AMD EPYC, Intel Xeon)."]}